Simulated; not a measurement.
{"material": "amorphous SiO₂/largely crystalline HfO₂ with an oxide layer of Ag, at 10.9×10¹⁴ cations/cm²", "family": "thinner and thicker dipole layers between amorphous silica and largely crystalline hafnia", "design": {"dopant": "Ag", "codopant": null, "share": 50, "cations": 12}, "added_cations_1e14_per_cm2": {"Ag": 10.88}, "method": "Learned potentials made this structure. NEP89 quenched the two films, and PET-MAD relaxed them, and then, with every mass set to 25 u, melted the middle of the stack at 5000 K, held it at 3200 K for 4.5 ps, cooled it to 1400 K in 9 ps and then to 100 K, and relaxed it. r²SCAN at 500 eV (PAW, Γ point, dipole correction) then relaxed it for up to 12 steps, towards 0.12 eV/Å. Atoms tagged 0 stayed where the potentials put them, and those tagged 2 moved as one body. The undoped stacks' and crystalline oxides' values were calculated beforehand in the DFT code, with the same PAW files. A threshold shift is the vacuum step of a blank, which is the same stack with a layer of HfO₂, less this stack's. The blank's layer has as many cations as this one. What HSE06 adds to the blank is taken from a blank with eight. No cell was tested for whether bonds still join the silica to the hafnia.", "check_against_measurements": "At this dose the method failed its check. With La, Al and Y, mean shifts from the blank were 0.37 V off, where predicting no shift gives 0.29, though the three came out in the measured order. From the stack with no layer, which wasn't the check's zero, they were 0.20 V off. The measured values were interpolated or scaled from other doses, and the other elements and quantities are unchecked at this one. No measured shift was compared for Ag.", "limits": "There is no silicon channel, gate metal or fixed charge, and the layer was put at the interface by hand. The potentials have no explicit long-range electrostatics. PET-MAD's energies favour large dipoles more than r²SCAN's do, so it probably exaggerates differences between layers. The slab's free faces can set its gap. The melt's height is fixed by an assumed volume for each oxide, which the added thickness mostly repeats.", "note": "This is one small glass. Its step scatters from glass to glass by 0.6 to 1.2 V, depending on the layer, so only the mean of many is a prediction. A state's shares are as the DFT code divides it among the atoms, and another division would give other shares.", "zero_of_the_shifts": "The blank only adds HfO₂ to HfO₂, which should shift nothing, yet its vacuum step lies 0.41 ± 0.05 V from that of the stack with no layer, for an unknown cause. So the zero of these shifts is unsure by about that much, and those from the blank were mostly more negative than the measured ones.", "threshold_shift_of_all_cells_V": {"mean": -1.134, "standard_error": 0.082, "cells": 111, "mean_from_the_stack_with_no_layer": -0.73}, "r2SCAN": {"vacuum_step_hafnia_less_silica_eV": -0.84, "slab_gap_eV": 1.618, "highest_filled_state_shares": {"O": 0.3, "Si": 0.0, "Hf": 0.03, "Ag": 0.67}, "lowest_empty_state_shares": {"O": 0.35, "Si": 0.02, "Hf": 0.03, "Ag": 0.6}, "threshold_shift_V": -0.816, "largest_force_left_eV_per_angstrom": 0.085, "dopants": {"Ag": {"effective_coordination_number": 2.34, "oxygen_bond_angstrom": 2.201, "share_of_its_oxygens_on_Si": 0.32, "share_of_its_oxygens_on_Hf": 0.68}}, "Si_O_Si_bridges": 47, "oxygens_on_one_Si": 3, "O_O_bonds": 0}, "structure_from_the_learned_potentials": {"cell_angstrom": [10.5, 10.5, 30.0], "elements": "O Si O O Si O O O O O O O Si Si O O Si Si O O Si O O O O O O Si Si O Si Si O Si Si Si O Si O O O Si Si O O O O O Si Si O O Si Si O O O O O O Si O O O O Si O O O O Si O O O O Hf O O Hf O O O O O O O Hf O O O O O O Hf O O O O Hf O O O Hf Hf O O Hf Hf O O O O O O O O Hf O Hf O Hf Hf O Hf O Hf O Hf O Hf Hf O Hf O O Hf O Hf Hf O O Hf O Hf O Ag Ag Ag Ag O Ag Ag Ag Ag O O Ag Ag O Ag O Ag", "tags": "111010100010011100000100100111111011000101011111000100100001010010110010122222112211112221212122112212111122211111121222122221212111212122211211111111111111111111", "positions_angstrom": [[1.19, 4.363, 12.5], [1.828, 8.187, 12.162], [10.173, 1.559, 11.364], [10.174, 3.996, 5.488], [5.93, 1.709, 11.972], [6.128, 1.006, 5.966], [5.612, 1.686, 10.381], [4.032, 7.667, 8.589], [0.287, 7.834, 7.804], [8.171, 8.088, 8.153], [5.204, 0.422, 12.606], [9.475, 1.37, 5.879], [5.433, 10.312, 6.86], [3.288, 4.311, 9.779], [9.783, 8.458, 10.126], [8.521, 9.977, 11.852], [9.619, 8.668, 8.553], [2.504, 10.096, 7.121], [2.319, 4.42, 5.866], [2.261, 8.677, 6.319], [0.765, 8.012, 6.259], [6.862, 7.044, 10.187], [1.303, 0.606, 6.749], [10.314, 9.224, 5.648], [8.416, 7.396, 12.229], [5.412, 8.695, 6.542], [7.575, 3.194, 5.79], [2.271, 5.292, 13.399], [4.621, 9.375, 12.474], [4.711, 4.521, 10.514], [6.825, 7.069, 11.791], [8.695, 1.039, 11.311], [10.281, 4.2, 10.101], [4.936, 7.294, 7.285], [5.087, 4.587, 12.105], [1.198, 4.183, 10.883], [6.409, 2.52, 8.092], [6.594, 1.3, 9.153], [6.242, 6.45, 7.732], [2.166, 5.393, 10.283], [8.523, 5.543, 8.712], [9.38, 8.651, 11.68], [10.264, 0.127, 6.533], [8.054, 1.076, 9.78], [2.325, 3.05, 10.354], [5.814, 8.16, 12.397], [6.37, 5.587, 12.313], [4.68, 9.218, 14.295], [9.132, 2.937, 6.196], [0.816, 5.0, 6.12], [6.099, 10.469, 8.343], [2.139, 8.055, 10.565], [6.217, 2.586, 6.467], [9.75, 4.507, 8.585], [1.864, 6.817, 13.009], [9.269, 3.171, 7.8], [0.504, 5.069, 7.718], [4.152, 6.164, 6.408], [0.719, 6.55, 5.556], [4.408, 9.326, 10.72], [3.755, 4.588, 6.639], [3.816, 5.139, 12.906], [2.544, 9.824, 8.714], [3.454, 4.271, 8.203], [0.293, 8.679, 12.456], [7.463, 6.754, 8.725], [5.381, 3.089, 12.629], [7.539, 1.77, 12.24], [3.888, 0.28, 6.719], [4.923, 3.544, 6.14], [3.355, 8.697, 9.686], [9.679, 10.195, 7.996], [3.885, 0.662, 20.829], [2.733, 2.436, 22.492], [0.008, 2.428, 22.687], [4.138, 7.678, 22.982], [2.766, 0.679, 24.443], [8.017, 0.68, 24.444], [8.763, 0.682, 17.79], [5.277, 9.258, 19.516], [0.001, 5.924, 22.691], [8.011, 4.179, 24.458], [0.084, 10.006, 18.148], [8.331, 2.3, 19.082], [3.97, 4.352, 20.904], [5.27, 2.577, 19.651], [9.384, 4.175, 22.983], [2.762, 4.176, 24.453], [0.327, 0.673, 24.502], [10.475, 2.052, 17.959], [2.725, 5.922, 22.495], [3.205, 9.962, 18.35], [7.975, 5.922, 22.497], [8.313, 5.887, 20.245], [7.984, 2.438, 22.497], [0.008, 9.423, 22.683], [4.459, 6.029, 18.255], [1.488, 1.172, 19.954], [1.475, 2.427, 24.075], [8.014, 7.676, 24.448], [8.718, 5.708, 18.366], [5.573, 7.682, 24.512], [1.688, 0.826, 17.752], [10.258, 9.412, 20.036], [6.582, 0.688, 17.586], [9.23, 4.084, 20.866], [4.138, 4.179, 22.982], [6.726, 2.43, 24.079], [5.254, 9.427, 22.69], [6.672, 4.654, 20.285], [8.336, 9.526, 19.057], [6.679, 7.171, 20.276], [1.443, 8.366, 20.099], [4.013, 7.522, 20.905], [8.808, 0.507, 15.859], [0.323, 7.676, 24.507], [5.081, 0.711, 18.877], [5.577, 0.679, 24.505], [9.389, 7.674, 22.979], [5.57, 4.179, 24.511], [7.052, 9.178, 20.499], [4.143, 0.681, 22.978], [2.762, 7.676, 24.45], [6.721, 5.928, 24.083], [5.259, 2.431, 22.69], [10.375, 2.503, 19.926], [5.251, 5.93, 22.696], [3.206, 9.256, 20.299], [2.732, 9.426, 22.494], [5.019, 5.905, 20.1], [8.159, 5.268, 16.492], [6.601, 0.652, 20.537], [1.474, 9.423, 24.075], [9.232, 7.76, 20.825], [7.984, 9.426, 22.495], [7.078, 2.643, 20.535], [0.32, 4.174, 24.509], [9.394, 0.675, 22.977], [6.724, 9.428, 24.077], [7.764, 6.962, 15.589], [9.619, 0.677, 20.871], [1.47, 5.923, 24.079], [1.43, 3.778, 19.982], [3.075, 2.608, 20.245], [2.931, 9.234, 12.704], [1.186, 0.734, 10.081], [7.718, 2.333, 15.387], [1.533, 5.998, 20.394], [4.463, 8.148, 17.406], [3.362, 2.041, 18.244], [4.915, 3.28, 17.147], [3.359, 5.547, 16.529], [5.888, 7.658, 15.008], [3.068, 10.415, 15.002], [9.574, 4.533, 15.408], [2.135, 4.959, 14.942], [9.569, 5.91, 13.724], [5.792, 10.383, 15.775], [1.713, 1.187, 15.864], [8.375, 8.983, 15.59], [6.669, 4.041, 16.235], [0.633, 3.042, 15.466]]}, "structure_after_r2SCAN": {"cell_angstrom": [10.5, 10.5, 30.0], "elements": "O Si O O Si O O O O O O O Si Si O O Si Si O O Si O O O O O O Si Si O Si Si O Si Si Si O Si O O O Si Si O O O O O Si Si O O Si Si O O O O O O Si O O O O Si O O O O Si O O O O Hf O O Hf O O O O O O O Hf O O O O O O Hf O O O O Hf O O O Hf Hf O O Hf Hf O O O O O O O O Hf O Hf O Hf Hf O Hf O Hf O Hf O Hf Hf O Hf O O Hf O Hf Hf O O Hf O Hf O Ag Ag Ag Ag O Ag Ag Ag Ag O O Ag Ag O Ag O Ag", "tags": "111010100010011100000100100111111011000101011111000100100001010010110010122222112211112221212122112212111122211111121222122221212111212122211211111111111111111111", "positions_angstrom": [[1.14, 4.418, 12.461], [1.805, 8.211, 12.119], [10.163, 1.553, 11.387], [10.174, 3.996, 5.488], [5.918, 1.693, 11.97], [6.128, 1.006, 5.966], [5.608, 1.68, 10.377], [4.032, 7.667, 8.589], [0.287, 7.834, 7.804], [8.171, 8.088, 8.153], [5.202, 0.405, 12.601], [9.475, 1.37, 5.879], [5.433, 10.312, 6.86], [3.275, 4.312, 9.776], [9.764, 8.447, 10.124], [8.504, 9.969, 11.839], [9.619, 8.668, 8.553], [2.504, 10.096, 7.121], [2.319, 4.42, 5.866], [2.261, 8.677, 6.319], [0.765, 8.012, 6.259], [6.84, 7.02, 10.176], [1.303, 0.606, 6.749], [10.314, 9.224, 5.648], [8.371, 7.388, 12.21], [5.412, 8.695, 6.542], [7.575, 3.194, 5.79], [2.219, 5.315, 13.383], [4.567, 9.379, 12.439], [4.684, 4.519, 10.53], [6.778, 7.065, 11.778], [8.686, 1.027, 11.314], [10.263, 4.194, 10.097], [4.936, 7.294, 7.285], [5.05, 4.569, 12.124], [1.185, 4.203, 10.86], [6.409, 2.52, 8.092], [6.594, 1.3, 9.153], [6.242, 6.45, 7.732], [2.15, 5.403, 10.245], [8.523, 5.543, 8.712], [9.346, 8.632, 11.673], [10.264, 0.127, 6.533], [8.056, 1.083, 9.782], [2.305, 3.058, 10.351], [5.773, 8.167, 12.34], [6.32, 5.59, 12.317], [4.52, 9.13, 14.193], [9.132, 2.937, 6.196], [0.816, 5.0, 6.12], [6.099, 10.469, 8.343], [2.115, 8.035, 10.524], [6.217, 2.586, 6.467], [9.75, 4.507, 8.585], [1.967, 6.865, 12.973], [9.269, 3.171, 7.8], [0.504, 5.069, 7.718], [4.152, 6.164, 6.408], [0.719, 6.55, 5.556], [4.394, 9.331, 10.687], [3.755, 4.588, 6.639], [3.771, 5.059, 12.946], [2.544, 9.824, 8.714], [3.454, 4.271, 8.203], [0.258, 8.632, 12.44], [7.463, 6.754, 8.725], [5.38, 3.072, 12.625], [7.53, 1.764, 12.238], [3.888, 0.28, 6.719], [4.923, 3.544, 6.14], [3.338, 8.689, 9.67], [9.679, 10.195, 7.996], [3.615, 0.568, 20.61], [2.46, 2.34, 22.277], [-0.265, 2.332, 22.472], [3.864, 7.582, 22.768], [2.493, 0.584, 24.228], [7.744, 0.584, 24.229], [8.498, 0.574, 17.585], [5.008, 9.16, 19.281], [-0.272, 5.829, 22.476], [7.738, 4.083, 24.243], [-0.183, 9.885, 17.946], [8.051, 2.212, 18.888], [3.704, 4.243, 20.7], [4.993, 2.489, 19.405], [9.111, 4.079, 22.768], [2.488, 4.081, 24.238], [0.054, 0.577, 24.287], [10.191, 1.928, 17.762], [2.452, 5.826, 22.28], [2.913, 9.86, 18.156], [7.702, 5.827, 22.282], [8.058, 5.786, 20.035], [7.711, 2.343, 22.282], [-0.265, 9.327, 22.469], [4.266, 5.947, 18.115], [1.206, 1.068, 19.753], [1.202, 2.332, 23.86], [7.741, 7.58, 24.233], [8.445, 5.554, 18.162], [5.3, 7.587, 24.297], [1.406, 0.716, 17.541], [9.989, 9.315, 19.83], [6.336, 0.621, 17.419], [8.988, 4.002, 20.661], [3.864, 4.083, 22.767], [6.453, 2.335, 23.864], [4.981, 9.331, 22.476], [6.416, 4.551, 20.127], [8.064, 9.426, 18.86], [6.426, 7.08, 20.085], [1.177, 8.272, 19.903], [3.755, 7.435, 20.702], [8.537, 0.314, 15.673], [0.05, 7.58, 24.292], [4.789, 0.617, 18.657], [5.304, 0.583, 24.29], [9.116, 7.578, 22.765], [5.297, 4.083, 24.296], [6.768, 9.089, 20.288], [3.87, 0.585, 22.764], [2.489, 7.58, 24.235], [6.448, 5.832, 23.868], [4.986, 2.336, 22.475], [10.095, 2.408, 19.72], [4.978, 5.835, 22.481], [2.938, 9.158, 20.092], [2.459, 9.33, 22.279], [4.782, 5.806, 19.946], [7.941, 5.065, 16.286], [6.297, 0.554, 20.342], [1.201, 9.327, 23.86], [8.982, 7.649, 20.611], [7.711, 9.33, 22.28], [6.784, 2.537, 20.32], [0.047, 4.079, 24.294], [9.121, 0.579, 22.762], [6.451, 9.332, 23.862], [7.55, 6.76, 15.398], [9.336, 0.58, 20.66], [1.197, 5.827, 23.864], [1.164, 3.674, 19.754], [2.805, 2.514, 20.022], [2.84, 9.363, 12.572], [1.218, 0.705, 10.175], [7.549, 2.179, 15.038], [1.284, 5.905, 20.111], [4.167, 8.079, 17.218], [3.069, 1.937, 18.019], [4.644, 3.134, 16.861], [3.16, 5.512, 16.443], [5.643, 7.488, 14.942], [2.865, 10.338, 14.873], [9.358, 4.35, 15.183], [1.95, 4.981, 14.898], [9.352, 5.745, 13.555], [5.588, 10.263, 15.661], [1.413, 1.038, 15.645], [8.159, 8.776, 15.432], [6.46, 3.842, 16.019], [0.312, 2.801, 15.106]]}, "run_times": ["melt and quench of 2 cells with the learned potential PET-MAD, 64 runs (162 atoms): 2,714 to 6,648 s each on 4 vCPUs (AMD EPYC, Intel Xeon).", "r²SCAN relaxation, 126 runs (162 atoms): 126 to 1,139 s each on 16 vCPUs (AMD EPYC, Intel Xeon).", "HSE06 single point, 3 runs (162 atoms): 479 to 527 s each on 16 vCPUs (AMD EPYC)."]}